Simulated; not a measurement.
{"series": "β-Hydride elimination from X in Zr(NMe2)3X, in the gas", "what_changes": "the ligand X", "about": "These values are gathered from the members' own records, and the series may have further members that aren't given here. A pair of members is compared in the methods that have both. The methods disagree on it if two put it in opposite orders, each by more than any stated margin, and it's otherwise too close to tell if one is within that margin. Signs are counted likewise. A percentage is null where the mean size is within the margin. Agreement between methods doesn't show that they're right.", "quantities": [{"quantity": "the reaction's enthalpy at 298 K, in kJ/mol", "methods_and_checks": ["Single points, in Gaussian bases, on PBE0-D3(BJ) structures, with shared vibrational and spin–orbit terms. CCSD(T) is in a triple-zeta basis, with MP2's correction to quadruple zeta. A member may never have been made. The check that follows covers only the members that are marked as within it. On 16 measured enthalpies of reductive elimination (of H2, CH4, SiH4 or a halogen, mostly from groups 13 and 14), ωB97M-V is off by a mean of 11 kJ/mol (3.7%), and passes the marks that were set beforehand."], "members": [{"member": "ZrEt(NMe2)3 (X = Et)", "ωB97M-V": 111.8, "PBE0-D3(BJ)": 128.0, "r²SCAN-D4": 120.1, "ωB97M(2)": 113.3, "CCSD(T)": 110.4}, {"member": "Zr(nPr)(NMe2)3 (X = nPr, propyl)", "ωB97M-V": 104.4, "PBE0-D3(BJ)": 117.3, "r²SCAN-D4": 108.7, "ωB97M(2)": 106.0, "CCSD(T)": 104.7}, {"member": "Zr(iPr)(NMe2)3 (X = iPr, isopropyl)", "ωB97M-V": 95.1, "PBE0-D3(BJ)": 109.4, "r²SCAN-D4": 101.0, "ωB97M(2)": 97.2, "CCSD(T)": 96.4}, {"member": "Zr(nBu)(NMe2)3 (X = nBu, butyl)", "ωB97M-V": 108.0, "PBE0-D3(BJ)": 120.6, "r²SCAN-D4": 111.9, "ωB97M(2)": 109.5, "CCSD(T)": 108.4}, {"member": "Zr(iBu)(NMe2)3 (X = iBu, isobutyl)", "ωB97M-V": 98.1, "PBE0-D3(BJ)": 108.2, "r²SCAN-D4": 99.9, "ωB97M(2)": 100.2, "CCSD(T)": 100.0}, {"member": "Zr(tBu)(NMe2)3 (X = tBu, tert-butyl)", "ωB97M-V": 86.1, "PBE0-D3(BJ)": 98.4, "r²SCAN-D4": 89.6, "ωB97M(2)": 88.6, "CCSD(T)": 89.4}, {"member": "Zr(vinyl)(NMe2)3 (X = vinyl, vinyl)", "ωB97M-V": 176.9, "PBE0-D3(BJ)": 198.5, "r²SCAN-D4": 190.8, "ωB97M(2)": 174.4, "CCSD(T)": 173.9}, {"member": "Zr(NHMe)(NMe2)3 (X = NHMe, methylamido)", "ωB97M-V": 192.8, "PBE0-D3(BJ)": 207.6, "r²SCAN-D4": 202.0, "ωB97M(2)": 194.7, "CCSD(T)": 190.8}, {"member": "Zr(NHEt)(NMe2)3 (X = NHEt, ethylamido)", "ωB97M-V": 175.9, "PBE0-D3(BJ)": 188.1, "r²SCAN-D4": 181.6, "ωB97M(2)": 178.9, "CCSD(T)": 177.8}, {"member": "Zr(NHiPr)(NMe2)3 (X = NHiPr, isopropylamido)", "ωB97M-V": 169.9, "PBE0-D3(BJ)": 178.6, "r²SCAN-D4": 172.0, "ωB97M(2)": 173.0, "CCSD(T)": 173.2}, {"member": "Zr(NMe2)4 (X = NMe2, dimethylamido)", "ωB97M-V": 184.3, "PBE0-D3(BJ)": 198.2, "r²SCAN-D4": 191.7, "ωB97M(2)": 187.3, "CCSD(T)": 184.8}, {"member": "Zr(NMe2)3(NEtMe) (X = NEtMe, ethylmethylamido)", "ωB97M-V": 169.6, "PBE0-D3(BJ)": 179.7, "r²SCAN-D4": 172.9, "ωB97M(2)": 172.8, "CCSD(T)": 172.7}, {"member": "Zr(NMe2)3(NEt2) (X = NEt2, diethylamido)", "ωB97M-V": 169.5, "PBE0-D3(BJ)": 179.2, "r²SCAN-D4": 172.1, "ωB97M(2)": 172.4, "CCSD(T)": 173.1}, {"member": "Zr(NMe2)3(NiPr2) (X = NiPr2, diisopropylamido)", "ωB97M-V": 168.0, "PBE0-D3(BJ)": 174.9, "r²SCAN-D4": 166.0, "ωB97M(2)": 171.2}, {"member": "Zr(NMe2)3(OMe) (X = OMe, methoxo)", "ωB97M-V": 249.5, "PBE0-D3(BJ)": 258.9, "r²SCAN-D4": 257.7, "ωB97M(2)": 250.3, "CCSD(T)": 248.3}, {"member": "Zr(NMe2)3(OEt) (X = OEt, ethoxo)", "ωB97M-V": 227.0, "PBE0-D3(BJ)": 233.8, "r²SCAN-D4": 230.8, "ωB97M(2)": 229.3, "CCSD(T)": 230.1}, {"member": "Zr(NMe2)3(OiPr) (X = OiPr, isopropoxo)", "ωB97M-V": 215.4, "PBE0-D3(BJ)": 220.1, "r²SCAN-D4": 216.6, "ωB97M(2)": 219.0, "CCSD(T)": 221.4}, {"member": "Zr(NMe2)3(O2CH) (X = O2CH, formato)", "ωB97M-V": 183.7, "PBE0-D3(BJ)": 180.6, "r²SCAN-D4": 179.5, "ωB97M(2)": 182.1, "CCSD(T)": 185.7}], "agreement": {"margin": 4.0, "all methods": {"on_each_member's_sign": {"agree": 18, "disagree": 0}, "on_each_pair's_order": {"agree": 132, "disagree": 3, "too_close_to_tell": 18}}, "PBE0-D3(BJ) against ωB97M-V": {"on_each_member's_sign": {"agree": 18, "disagree": 0}, "on_each_pair's_order": {"agree": 136, "disagree": 2, "too_close_to_tell": 15}, "mean_difference": 10.8, "mean_absolute_difference_as_percent_of_the_mean_size": 6.9, "mean_absolute_difference_in_changes_between_members_as_percent_of_their_mean_size": 10.3}, "r²SCAN-D4 against ωB97M-V": {"on_each_member's_sign": {"agree": 18, "disagree": 0}, "on_each_pair's_order": {"agree": 139, "disagree": 1, "too_close_to_tell": 13}, "mean_difference": 4.38, "mean_absolute_difference_as_percent_of_the_mean_size": 3.2, "mean_absolute_difference_in_changes_between_members_as_percent_of_their_mean_size": 8.5}, "ωB97M(2) against ωB97M-V": {"on_each_member's_sign": {"agree": 18, "disagree": 0}, "on_each_pair's_order": {"agree": 137, "disagree": 0, "too_close_to_tell": 16}, "mean_difference": 1.9, "mean_absolute_difference_as_percent_of_the_mean_size": 1.5, "mean_absolute_difference_in_changes_between_members_as_percent_of_their_mean_size": 3.0}, "CCSD(T) against ωB97M-V": {"on_each_member's_sign": {"agree": 17, "disagree": 0}, "on_each_pair's_order": {"agree": 125, "disagree": 0, "too_close_to_tell": 11}, "mean_difference": 1.36, "mean_absolute_difference_as_percent_of_the_mean_size": 1.4, "mean_absolute_difference_in_changes_between_members_as_percent_of_their_mean_size": 4.7}}}, {"quantity": "the saddle point's enthalpy over the separate reactants at 298 K, in kJ/mol", "methods_and_checks": ["Single points, in Gaussian bases, on PBE0-D3(BJ) structures, with shared vibrational and spin–orbit terms. CCSD(T) is in a triple-zeta basis, with MP2's correction to quadruple zeta. A member may never have been made. The check that follows covers only the members that are marked as within it. A check on 9 measured activation energies (of β-hydride elimination from alkyls of B, Al and Ga, and of the decay of SiH4, Si2H6 and GeH4) missed its marks, as only 5 gave a saddle in PBE0. With ωB97M-V added for such saddles, 9 of the same cases give one, and ωB97M-V is off by a mean of 10 kJ/mol (6.3%), and most on Si2H6, whose saddle lies under its products. Its changes between like molecules are 83% off, and too few are clear for a verdict."], "members": [{"member": "ZrEt(NMe2)3 (X = Et)", "ωB97M-V": 135.9, "PBE0-D3(BJ)": 136.7, "r²SCAN-D4": 128.9, "ωB97M(2)": 137.9, "CCSD(T)": 135.8}, {"member": "Zr(nPr)(NMe2)3 (X = nPr, propyl)", "ωB97M-V": 127.6, "PBE0-D3(BJ)": 127.4, "r²SCAN-D4": 119.8, "ωB97M(2)": 129.3, "CCSD(T)": 128.3}, {"member": "Zr(iPr)(NMe2)3 (X = iPr, isopropyl)", "ωB97M-V": 123.5, "PBE0-D3(BJ)": 125.6, "r²SCAN-D4": 118.7, "ωB97M(2)": 126.7, "CCSD(T)": 126.1}, {"member": "Zr(nBu)(NMe2)3 (X = nBu, butyl)", "ωB97M-V": 125.1, "PBE0-D3(BJ)": 126.2, "r²SCAN-D4": 119.3, "ωB97M(2)": 127.5, "CCSD(T)": 126.4}, {"member": "Zr(iBu)(NMe2)3 (X = iBu, isobutyl)", "ωB97M-V": 119.9, "PBE0-D3(BJ)": 119.1, "r²SCAN-D4": 112.4, "ωB97M(2)": 121.6, "CCSD(T)": 121.4}, {"member": "Zr(tBu)(NMe2)3 (X = tBu, tert-butyl)", "ωB97M-V": 127.9, "PBE0-D3(BJ)": 125.9, "r²SCAN-D4": 119.2, "ωB97M(2)": 131.2, "CCSD(T)": 131.0}, {"member": "Zr(vinyl)(NMe2)3 (X = vinyl, vinyl)", "ωB97M-V": 185.2, "PBE0-D3(BJ)": 191.7, "r²SCAN-D4": 184.8, "ωB97M(2)": 184.9, "CCSD(T)": 185.5}, {"member": "Zr(NHMe)(NMe2)3 (X = NHMe, methylamido)", "note": "In enthalpy the saddle lies below the separate products, so parting those takes more than this barrier.", "ωB97M-V": 169.8, "PBE0-D3(BJ)": 181.8, "r²SCAN-D4": 175.3, "ωB97M(2)": 172.0, "CCSD(T)": 168.5}, {"member": "Zr(NHEt)(NMe2)3 (X = NHEt, ethylamido)", "note": "In enthalpy the saddle lies below the separate products, so parting those takes more than this barrier.", "ωB97M-V": 157.1, "PBE0-D3(BJ)": 163.9, "r²SCAN-D4": 155.0, "ωB97M(2)": 160.2, "CCSD(T)": 158.9}, {"member": "Zr(NHiPr)(NMe2)3 (X = NHiPr, isopropylamido)", "note": "In enthalpy the saddle lies below the separate products, so parting those takes more than this barrier.", "ωB97M-V": 137.5, "PBE0-D3(BJ)": 145.8, "r²SCAN-D4": 139.1, "ωB97M(2)": 141.6, "CCSD(T)": 142.5}, {"member": "Zr(NMe2)4 (X = NMe2, dimethylamido)", "note": "In enthalpy the saddle lies below the separate products, so parting those takes more than this barrier.", "ωB97M-V": 165.4, "PBE0-D3(BJ)": 176.5, "r²SCAN-D4": 167.8, "ωB97M(2)": 168.4, "CCSD(T)": 165.2}, {"member": "Zr(NMe2)3(NEtMe) (X = NEtMe, ethylmethylamido)", "note": "In enthalpy the saddle lies below the separate products, so parting those takes more than this barrier.", "ωB97M-V": 154.5, "PBE0-D3(BJ)": 163.5, "r²SCAN-D4": 155.7, "ωB97M(2)": 157.9, "CCSD(T)": 156.5}, {"member": "Zr(NMe2)3(NEt2) (X = NEt2, diethylamido)", "note": "In enthalpy the saddle lies below the separate products, so parting those takes more than this barrier.", "ωB97M-V": 147.8, "PBE0-D3(BJ)": 158.1, "r²SCAN-D4": 151.2, "ωB97M(2)": 152.5, "CCSD(T)": 152.6}, {"member": "Zr(NMe2)3(NiPr2) (X = NiPr2, diisopropylamido)", "note": "In enthalpy the saddle lies below the separate products, so parting those takes more than this barrier.", "ωB97M-V": 148.2, "PBE0-D3(BJ)": 154.2, "r²SCAN-D4": 146.2, "ωB97M(2)": 152.7}, {"member": "Zr(NMe2)3(OMe) (X = OMe, methoxo)", "note": "In enthalpy the saddle lies below the separate products, so parting those takes more than this barrier.", "ωB97M-V": 235.9, "PBE0-D3(BJ)": 239.0, "r²SCAN-D4": 235.3, "ωB97M(2)": 237.5, "CCSD(T)": 235.6}, {"member": "Zr(NMe2)3(OEt) (X = OEt, ethoxo)", "note": "In enthalpy the saddle lies below the separate products, so parting those takes more than this barrier.", "ωB97M-V": 202.7, "PBE0-D3(BJ)": 212.3, "r²SCAN-D4": 207.2, "ωB97M(2)": 207.4, "CCSD(T)": 208.0}, {"member": "Zr(NMe2)3(O2CH) (X = O2CH, formato)", "note": "In enthalpy the saddle lies below the separate products, so parting those takes more than this barrier.", "ωB97M-V": 181.6, "PBE0-D3(BJ)": 175.9, "r²SCAN-D4": 172.9, "ωB97M(2)": 181.1, "CCSD(T)": 185.2}], "agreement": {"margin": 4.0, "all methods": {"on_each_member's_sign": {"agree": 17, "disagree": 0}, "on_each_pair's_order": {"agree": 120, "disagree": 1, "too_close_to_tell": 15}}, "PBE0-D3(BJ) against ωB97M-V": {"on_each_member's_sign": {"agree": 17, "disagree": 0}, "on_each_pair's_order": {"agree": 123, "disagree": 1, "too_close_to_tell": 12}, "mean_difference": 4.59, "mean_absolute_difference_as_percent_of_the_mean_size": 3.6, "mean_absolute_difference_in_changes_between_members_as_percent_of_their_mean_size": 17.2}, "r²SCAN-D4 against ωB97M-V": {"on_each_member's_sign": {"agree": 17, "disagree": 0}, "on_each_pair's_order": {"agree": 123, "disagree": 0, "too_close_to_tell": 13}, "mean_difference": -2.16, "mean_absolute_difference_as_percent_of_the_mean_size": 2.8, "mean_absolute_difference_in_changes_between_members_as_percent_of_their_mean_size": 16.1}, "ωB97M(2) against ωB97M-V": {"on_each_member's_sign": {"agree": 17, "disagree": 0}, "on_each_pair's_order": {"agree": 125, "disagree": 0, "too_close_to_tell": 11}, "mean_difference": 2.64, "mean_absolute_difference_as_percent_of_the_mean_size": 1.8, "mean_absolute_difference_in_changes_between_members_as_percent_of_their_mean_size": 4.9}, "CCSD(T) against ωB97M-V": {"on_each_member's_sign": {"agree": 16, "disagree": 0}, "on_each_pair's_order": {"agree": 109, "disagree": 0, "too_close_to_tell": 11}, "mean_difference": 1.88, "mean_absolute_difference_as_percent_of_the_mean_size": 1.4, "mean_absolute_difference_in_changes_between_members_as_percent_of_their_mean_size": 6.5}}}]}